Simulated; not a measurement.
{"formula": "Pr3NbO4Cl6", "space_group": "P6_3/m", "property": "lattice thermal conductivity", "of": {"temperature_K": 300}, "method": {"name": "harmonic phonons by finite displacements in r²SCAN", "program": "Our DFT code for the forces and phonopy 4.13 for the interpolation, with our own scripts for the force constants and sums", "known_error": "In our tests of r²SCAN, 11 of 136 crystals with a measured structure had an imaginary mode, and in 7 crystals whose lowest mode was at 20i to 73i cm⁻¹, VASP's lay within 9 cm⁻¹ of it."}, "notes": ["Our tests of these vibrations against measurement had no crystal with a partly filled 4f shell in the core.", "The remaining notes are on the crystal's structure and ground state.", "Pr is calculated as trivalent, with its 4f electrons held in the core, so their moment and levels are left out. Its PAW file is pslibrary's, regenerated with an added f projector that was set by agreement with VASP.", "Pr's filled 4f level can really lie above the anions' bands, and narrow the gap greatly.", "The gap in r²SCAN is usually too narrow, unless a real 4f level lies inside it."], "caution": "Some of these results are doubtful; see the notes after them.", "values": {"conductivity_W_per_m_K": null}, "structure": {"cell": {"a": 12.829, "c": 3.978}, "sites": [["Pr", "6h", 0.3966, 0.115, 0.25], ["Nb", "2c", "1/3", "2/3", 0.25], ["O", "2d", "2/3", "1/3", 0.25], ["O", "6h", 0.2012, 0.6925, 0.25], ["Cl", "6h", 0.1018, 0.2479, 0.25], ["Cl", "6h", 0.4445, 0.3734, 0.25]], "relaxed_in": "r²SCAN", "starting_structure": "a calculated one from the Materials Project"}, "ground_state": {"method": "r²SCAN", "program": "our DFT code", "energy_above_hull_meV_per_atom": 9, "magnetic_order_without_4f_moments": "none"}, "notes_on_the_results": {"notes": ["No conductivity was calculated, since the Boltzmann equation needs every phonon to be real.", "There are imaginary modes at 2 of the 4 wavevectors that were calculated. The lowest calculated mode is 108i cm⁻¹ at Γ. It has 86% of its kinetic energy on Nb, and moves the atoms mostly along c. Nb moves furthest. So the crystal would distort at 0 K, unless zero-point motion prevents it. Heat can make such a structure stable, which harmonic phonons can't show."]}, "run_times": {"this_property": ["Our DFT code, r²SCAN single point (28 atoms, 24 k-points): 36 s on 4 vCPUs (AMD EPYC).", "Our DFT code, r²SCAN single point, 76 runs: from 11 s (28 atoms, 24 k-points) to 48 s (56 atoms, 12 k-points) on 16 vCPUs, summing to 34 min.", "Our DFT code, r²SCAN DFPT permittivity and Born charges with their ground state (28 atoms, 24 k-points, 128-point k-mesh for the field's response in a reduced basis): 7.9 min on 16 vCPUs (Intel Xeon).", "phonopy, phonon spectrum and thermal properties from given force constants (28 atoms): 7 s on 4 vCPUs (AMD EPYC).", "phonopy, phonon density of states from given force constants (28 atoms): 4 s on 4 vCPUs (AMD EPYC).", "Together these used 11 vCPU-hours."]}}